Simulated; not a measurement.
{"formula": "C13H14BClN4O4", "space_group": "P-1", "property": "Bader charges", "method": {"name": "r²SCAN+rVV10, with Bader's analysis of the density", "program": "our DFT code", "known_error": "In our tests on over 100 crystals, our DFT code's and VASP's mean charges of an element differed by 0.01 e in the median, and by about 0.3 e at most, in perchlorates, where our DFT code's match a calculation with all the electrons."}, "notes": ["Sites are numbered by element in the order of the structure's list, and are given only where an element's atoms differ by 0.05 e or more.", "A Bader charge is not an oxidation state: in a salt it's usually smaller, and in an alloy it also counts how the atoms share the space.", "Our own script averages the atoms' charges, and gives any maximum of the density on a bond between two like atoms of a non-metal or metalloid to those atoms.", "The remaining notes are on the crystal's structure and ground state.", "In a crystal of molecules, the gap in r²SCAN+rVV10 was typically 35 to 45% narrower than by G₀W₀ in our tests."], "values": {"mean_charges_e": {"C": 0.45, "H": 0.19, "B": 2.3, "O": -1.35, "N": -1.3, "Cl": -0.25}, "charges_of_unlike_sites_e": {"C1": 0.0, "C2": 0.02, "C3": -0.01, "C4": -0.05, "C5": -0.05, "C6": -0.62, "C7": 0.31, "C8": 1.94, "C9": 1.43, "C10": 1.1, "C11": 0.47, "C12": 0.31, "C13": 1.01, "H1": 0.05, "H2": 0.09, "H3": 0.06, "H4": 0.08, "H5": 0.08, "H6": 0.07, "H7": 0.64, "H8": 0.63, "H9": 0.15, "H10": 0.07, "H11": 0.07, "H12": 0.04, "H13": 0.56, "H14": 0.11, "O1": -1.45, "O2": -1.45, "O3": -1.26, "O4": -1.24, "N1": -1.25, "N2": -1.27, "N3": -1.33, "N4": -1.35}, "mean_basin_volumes_Å3": {"C": 8.9, "H": 5.4, "B": 2.0, "O": 17.8, "N": 12.9, "Cl": 30.5}}, "structure": {"cell": {"a": 7.393, "b": 9.35, "c": 11.545, "alpha": 84.38, "beta": 74.59, "gamma": 68.68}, "sites": [["C", "2i", 0.0102, 0.2943, 0.3901], ["C", "2i", 0.0383, 0.1901, 0.3032], ["C", "2i", 0.0151, 0.7614, 0.8046], ["C", "2i", 0.0749, 0.5501, 0.6329], ["C", "2i", 0.0972, 0.6051, 0.826], ["C", "2i", 0.1302, 0.4959, 0.7406], ["C", "2i", 0.2539, 0.6757, 0.1608], ["C", "2i", 0.3784, 0.3987, 0.1263], ["C", "2i", 0.399, 0.5055, 0.3098], ["C", "2i", 0.3898, 0.8666, 0.5701], ["C", "2i", 0.4798, 0.3512, 0.3451], ["C", "2i", 0.5003, 0.122, 0.0915], ["C", "2i", 0.4914, 0.7704, 0.725], ["H", "2i", -0.0082, 0.8452, 0.8707], ["H", "2i", 0.051, 0.2542, 0.4742], ["H", "2i", 0.1004, 0.4672, 0.5654], ["H", "2i", 0.1363, 0.5688, 0.911], ["H", "2i", 0.1143, 0.7307, 0.227], ["H", "2i", 0.2257, 0.6701, 0.0741], ["H", "2i", 0.2891, 0.3249, 0.9192], ["H", "2i", 0.3044, 0.1132, 0.6893], ["H", "2i", 0.3288, 0.9471, 0.5046], ["H", "2i", 0.3536, 0.7392, 0.1547], ["H", "2i", 0.3716, 0.1419, 0.0554], ["H", "2i", 0.3682, 0.891, 0.9831], ["H", "2i", 0.4416, 0.6613, 0.4849], ["H", "2i", 0.4731, 0.9815, 0.854], ["B", "2i", 0.2265, 0.3182, 0.7609], ["O", "2i", 0.241, 0.2235, 0.674], ["O", "2i", 0.29, 0.2552, 0.8615], ["O", "2i", 0.3328, 0.4224, 0.0293], ["O", "2i", 0.37, 0.6224, 0.3643], ["N", "2i", 0.3486, 0.5188, 0.1996], ["N", "2i", 0.4105, 0.9063, 0.6726], ["N", "2i", 0.4617, 0.2517, 0.1664], ["N", "2i", 0.4523, 0.7147, 0.5557], ["Cl", "2i", 0.1422, -0.0058, 0.3285]], "relaxed_in": "r²SCAN+rVV10", "starting_structure": "a measured one from the Crystallography Open Database"}, "ground_state": {"method": "r²SCAN+rVV10", "program": "our DFT code", "energy_above_hull_meV_per_atom": 224, "magnetic_order": "none"}, "notes_on_the_results": {"notes": ["The basins leave out 3% of the cell, where the density is under 0.001 electrons per bohr³.", "The remaining notes are on the crystal's structure and ground state.", "Its volume ends 8% smaller than in the measured structure from which it began. The calculation leaves out thermal and zero-point expansion."]}, "run_times": {"this_property": ["Our DFT code, r²SCAN+rVV10 single point with Bader charges (74 atoms, 60 k-points): 50 s on 16 vCPUs (AMD EPYC)."]}}